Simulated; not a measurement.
{"formula": "Co2Mn3O8", "space_group": "Pmn2_1", "property": "surface energy and band edges", "of": {"face": "(1 0 0)", "termination": "Mn (out of MnO), with O (out of MnO) at 0.13 Å and O at 0.22 Å beneath it as cut"}, "method": {"name": "r²SCAN+U (U = 2.3 eV on Co and 1.7 eV on Mn) on a slab, with HSE06 for the band edges that are marked so", "program": "dft", "known_error": "Magnets with a gap are untested, and on ten faces of other crystals ionisation energies were on average 0.8 eV too low in r²SCAN and 0.4 eV off in HSE06, and up to 1.7 and 1.1 too low. No slab in those tests had a U."}, "notes": ["The slab was started in the crystal's magnetic order, and no other was tried at the face.", "The band edges are the crystal's own, and leave out the face's states in the gap.", "The moments are sizes, for each element's outermost atoms, however deep those lie. Each is within a sphere whose radius is about 0.4 of its atom's shortest bond, so a change in that bond at the face changes the value by that alone.", "The cut isn't flat, but goes round some atoms.", "The cut breaks 8.7 Co–O (1.94 to 2.00 Å) and 8.7 Mn–O (1.85 Å) bonds per nm², for the two new faces together.", "The slab is bare and stoichiometric. A learned potential (PET-OMat) chose its cut and starting positions, from which r²SCAN+U relaxed it, with its middle held. A reconstruction may have been missed.", "The remaining notes are on the crystal's structure and ground state.", "In our tests on oxides, the gap in r²SCAN with a U missed measured ones by 0.5 eV on average, and was about as often too wide as too narrow.", "r²SCAN+U can choose the wrong magnetic order, or give one to a crystal that really has none."], "caution": "Some of these results are doubtful; see the notes after them.", "values": {"surface_energy_J_per_m2": 1.87, "ionisation_energy_eV": 5.76, "electron_affinity_eV": 4.23, "ionisation_energy_hse06_eV": 6.11, "electron_affinity_hse06_eV": 3.74, "gap_at_face_eV": 1.04, "empty_surface_states_below_conduction_bottom_eV": 0.49, "tensile_surface_stress_averaged_over_directions_N_per_m": 0.1, "outer_atoms_move_out_from_slab_middle_A": {"Mn": -0.11}, "moment_within_spheres_of_topmost_atoms_μB": {"Mn": 3.17, "Co": {"least": 2.34, "greatest": 2.68}}, "their_moment_within_spheres_in_the_crystal_μB": {"Mn": 2.55, "Co": 2.53}}, "structure": {"cell": {"a": 5.745, "b": 4.915, "c": 9.324}, "sites": [["Co", "2a", 0, 0.1712, 0], ["Co", "2a", 0, 0.173, 0.3958], ["Mn", "2a", 0, 0.8235, 0.6826], ["Mn", "4b", 0.2405, 0.6667, 0.1846], ["O", "2a", 0, 0.1582, 0.7901], ["O", "2a", 0, 0.493, 0.5771], ["O", "2a", 0, 0.5411, 0.0706], ["O", "2a", 0, 0.8099, 0.2929], ["O", "4b", 0.2216, 0.016, 0.5657], ["O", "4b", 0.237, 0.655, 0.7881]], "relaxed_in": "r²SCAN+U (U = 2.3 eV on Co and 1.7 eV on Mn)", "starting_structure": "a measured one from the Crystallography Open Database", "slab": {"atoms": 78, "thickness_A": 17.2, "surface_cell": {"a": 4.91, "b": 9.32, "gamma": 90.0}}}, "ground_state": {"method": "r²SCAN+U", "program": "dft", "energy_above_hull_meV_per_atom": 0, "magnetic_order": "ferrimagnetic"}, "notes_on_the_results": {"notes": ["In HSE06 the crystal and the slab may have their open shells in different states, so its band edges are less sure.", "In the slab's middle, the orbitals that have a U started from the crystal's own filling. Near its faces they went on from a thinner slab's, which had started from that too. The free atoms were slightly shaken. Some or all of the outer Co and Mn ions ended in another filling than the crystal's. The outer ions' other fillings weren't searched, and one may lie lower.", "Another cut of this face gives 1.83 J/m²."]}, "run_times": {"this_property": ["The learned potential PET-OMat, first guess at the structure, which DFT may not use (26 atoms): 9 s on 4 vCPUs (Intel Xeon).", "The learned potential PET-OMat, screening and relaxations of candidate slabs, 5 runs: from 82 s (at most 96 atoms, 1 face) to 3.5 min (at most 200 atoms, 5 faces) on 16 vCPUs (AMD EPYC), summing to 11 min.", "r²SCAN+U single point, 16 runs (spin-polarised): from 18 s (26 atoms, 75 k-points) to 21 min (78 atoms, 110 k-points, cell with vacuum) on 16 vCPUs, summing to 48 min.", "r²SCAN+U single point, 3 runs (26 atoms, spin-polarised): from 56 s (60 k-points) to 72 s (63 k-points) on 4 vCPUs (AMD EPYC), summing to 3.1 min.", "r²SCAN+U relaxation in a fixed cell, 11 runs (spin-polarised): from 39 s (26 atoms, 63 k-points, 5 steps) to 10 min (130 atoms, 6 k-points, cell with vacuum, 6 steps) on 16 vCPUs (AMD EPYC), summing to 38 min.", "r²SCAN+U single point with band energies, 3 runs (spin-polarised, cell with vacuum): from 4.5 min (78 atoms, 15 k-points, bands at 22 k-points) to 13 min (130 atoms, 16 k-points, bands at 17 k-points) on 16 vCPUs (AMD EPYC), summing to 22 min.", "r²SCAN+U single point with band energies (26 atoms, 32 k-points, bands at 1 k-point, spin-polarised): 38 s on 4 vCPUs (AMD EPYC).", "HSE06 single point with band energies (26 atoms, 32 k-points, bands at 2 k-points, spin-polarised): 6.8 min on 16 vCPUs (Intel Xeon).", "HSE06 single point (52 atoms, 6 k-points, spin-polarised, cell with vacuum): 82 min on 16 vCPUs (AMD EPYC).", "HSE06 single point (78 atoms, 6 k-points, spin-polarised, cell with vacuum): 6.5 h on 32 vCPUs (AMD EPYC).", "HSE06 single point, with its SCF unconverged (52 atoms, 8 k-points, spin-polarised, cell with vacuum): 16 min on 16 vCPUs (AMD EPYC).", "HSE06 single point, unfinished (52 atoms, 8 k-points, spin-polarised, cell with vacuum): 20 h on 16 vCPUs (AMD EPYC).", "Together these used 588 vCPU-hours.", "These runs were for 5 cuts of its faces together."]}}